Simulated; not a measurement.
{"formula": "RbCoRhCl6", "space_group": "C2", "property": "refractive index and optical absorption", "method": {"name": "r²SCAN+U+rVV10 by independent particles, moved to HSE06's gap, without excitons, local fields, phonons or spin–orbit coupling", "program": "dft", "known_error": "We have no test on magnets, and in our tests on 54 other crystals with direct gaps over 1.2 eV, it missed the refractive index measured below the gap by 3% on average."}, "notes": ["In a magnet one shift for all transitions is crude, and those within an ion's own shell, which colour many such crystals, are missing.", "The onsets share the error of HSE06's gap. In our tests on 44 magnetic insulators of 3d metals, HSE06 missed the measured gap, mostly an edge of absorption, by 0.7 eV on average, and was usually too wide.", "Coordinates of k are in the reciprocal axes of the conventional cell.", "The remaining notes are on the crystal's structure and ground state.", "The crystal's structure is within 0.1 Å of space group P312.", "In our tests on five chlorides and bromides, the gap in r²SCAN with a U was up to 1.5 eV too narrow.", "r²SCAN+U+rVV10 can choose the wrong magnetic order, or give one to a crystal that really has none.", "With a U, an order of the d orbitals can distort a crystal far more than it really does."], "caution": "The crystal's structure or ground state is in some doubt; see the notes after the results.", "structure": {"cell": {"a": 6.155, "b": 10.726, "c": 7.357, "beta": 90.02}, "sites": [["Rb", "2a", 0, 0, 0], ["Co", "2b", 0, 0.6672, 0.5], ["Rh", "2b", 0, 0.3341, 0.5], ["Cl", "4c", 0.1348, 0.4947, 0.6847], ["Cl", "4c", 0.1705, 0.184, 0.6838], ["Cl", "4c", 0.1877, 0.8233, 0.6823]], "relaxed_in": "r²SCAN+U+rVV10 (U = 2.3 eV on Co)", "starting_structure": "a calculated one from the Alexandria database"}, "values": {"refractive_index_at_long_wavelengths": 1.84, "electronic_permittivity": 3.4, "refractive_index_at_589_nm": 1.9, "refractive_index_at_589_nm_by_polarisation": {"along c": 1.85, "along a": 1.92, "along b": 1.92}, "birefringence_at_long_wavelengths": 0.053, "birefringence_at_589_nm": 0.068, "abbe_number": 20, "onset_of_direct_absorption_at_1_per_μm_eV": 3.57, "onset_above_band_gap_eV": 0.09, "onset_of_direct_absorption_at_10_per_μm_eV": 3.64, "direct_absorption_at_589_nm_per_μm": 0, "efficiency_of_an_ideal_solar_cell_0.5_μm_thick_by_direct_absorption_percent": 1.0}, "ground_state": {"method": "r²SCAN+U+rVV10", "program": "dft", "energy_above_hull_meV_per_atom": 37, "magnetic_order": "ferromagnetic", "kind_of_order_is_decided_in_this_method": false}, "notes_on_the_results": {"notes": ["Every transition is moved up by 1.30 eV, which makes the least direct gap 3.57 eV, as in HSE06. The band gap in HSE06 is 3.47 eV, and without a phonon or the flip of a spin nothing is absorbed between the two.", "The transition across r²SCAN+U+rVV10's least direct gap, at a point near k = (0.47, 0, −0.26), is weak: its Kane energy 2|p|²/m is 0.04 eV, as a mean over polarisations. That is summed over the 2 transitions within about 0.03 eV of the lowest. The first transition at that point whose mean Kane energy is 1 eV or more lies 1.95 eV higher. But absorption is strong just above that gap, so the transition across the least direct gap doesn't describe the edge.", "The polarisations' onsets lie close together: their spread, from where one reaches 1 per μm to where all do, is 0.02 eV.", "Up to 11 eV, the mean ε₂, smoothed by 0.1 eV, has 6 peaks, of which the lowest in energy and the most prominent are 1.3 at 3.7 eV, 4.8 at 5.6 eV, 3.4 at 6.3 eV and 3.2 at 6.9 eV.", "The remaining notes are on the crystal's structure and ground state.", "The crystal's relaxation began in space group P312 with 9 atoms in the primitive cell, and didn't keep that symmetry.", "The magnetic order is undecided, since the lowest states are too close to rank with confidence."]}, "run_times": {"this_property": ["HSE06 single point with band energies (9 atoms, 36 k-points, bands at 7 k-points, spin-polarised): 1.7 min on 16 vCPUs (Intel Xeon).", "r²SCAN+U+rVV10 single point with independent-particle optics (9 atoms, 180 k-points, 98 bands, k·p interpolation between the k-points, spin-polarised): 1.9 min on 16 vCPUs (Intel Xeon).", "r²SCAN+U+rVV10 single point with independent-particle optics (9 atoms, 180 k-points, 1 k-point for the optics, 27 empty bands, spin-polarised): 85 s on 16 vCPUs (Intel Xeon).", "Together these used 81 vCPU-minutes."]}}